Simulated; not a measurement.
{"formula": "C16H16FNO3", "space_group": "P2_1", "property": "effective masses", "method": {"name": "r²SCAN+rVV10 without spin–orbit coupling or phonons, as the bare bands' conductivity masses, averaged over each edge's carriers at 300 K", "program": "The DFT code and BoltzTraP2 26.3.1"}, "notes": ["A carrier's mass is the harmonic mean over directions.", "The distance to the next band is the least at one k-point, among the states within 0.1 eV of the edge.", "A density-of-states mass gives the effective density of states at 300 K, and can lie under the conductivity mass where a band isn't parabolic.", "Values are capped at 50 mₑ. A heavier mass is only rough, and the interpolation's noise can make it far too light.", "Coordinates of k are in the reciprocal axes of the conventional cell.", "The remaining notes are on the crystal's structure and ground state.", "In a crystal of molecules, the gap in r²SCAN+rVV10 was typically 35 to 45% narrower than by G₀W₀ in our tests."], "values": {"electron_mass_mₑ": 14, "electron_masses_by_direction_mₑ": {"at 4° from a": 5.6, "at 4° from the normal to the ab plane": 48, "along b": "over 50"}, "electron_density_of_states_mass_mₑ": 13, "effective_density_of_conduction_states_at_300_K_per_cm3": 1.2e+21, "conduction_bottom_at": "zone-boundary point k = (0, 0, 0.5)", "distance_to_the_next_conduction_band_eV": 0.0, "hole_mass_mₑ": 12, "hole_masses_by_direction_mₑ": {"at 9° from [10−1]": 6.4, "along b": 13, "at 22° from [101]": "over 50"}, "hole_density_of_states_mass_mₑ": 8.5, "effective_density_of_valence_states_at_300_K_per_cm3": 6.3e+20, "valence_top_at": "Γ", "distance_to_the_next_valence_band_eV": 0.0}, "structure": {"cell": {"a": 7.173, "b": 7.89, "c": 12.489, "beta": 105.22}, "sites": [["C", "2a", 0.0157, 0, 0.2161], ["C", "2a", 0.0269, 0.0417, 0.8119], ["C", "2a", 0.053, 0.2174, 0.5573], ["C", "2a", 0.0582, 0.4781, 0.0154], ["C", "2a", 0.1028, 0.462, 0.131], ["C", "2a", 0.1218, 0.1291, 0.6572], ["C", "2a", 0.1779, 0.4042, 0.9571], ["C", "2a", 0.18, 0.2936, 0.505], ["C", "2a", 0.2663, 0.372, 0.1892], ["C", "2a", 0.3218, 0.1118, 0.7013], ["C", "2a", 0.3388, 0.3098, 0.0144], ["C", "2a", 0.376, 0.2758, 0.5527], ["C", "2a", 0.3831, 0.2948, 0.1305], ["C", "2a", 0.38, 0.809, 0.0474], ["C", "2a", 0.4195, 0.6621, 0.7085], ["C", "2a", 0.4504, 0.1846, 0.6491], ["H", "2a", -0.0075, 0.6348, 0.8048], ["H", "2a", 0.0183, 0.9831, 0.303], ["H", "2a", 0.0667, 0.0522, 0.0267], ["H", "2a", 0.102, 0.7289, 0.4771], ["H", "2a", 0.1298, 0.3671, 0.4294], ["H", "2a", 0.1477, 0.946, 0.2016], ["H", "2a", 0.1629, 0.0897, 0.865], ["H", "2a", 0.2976, 0.3629, 0.2786], ["H", "2a", 0.3014, 0.5713, 0.6917], ["H", "2a", 0.2794, 0.8104, 0.9648], ["H", "2a", 0.3182, 0.7353, 0.1032], ["H", "2a", 0.377, 0.0402, 0.777], ["H", "2a", 0.3784, 0.7759, 0.6581], ["H", "2a", 0.3945, 0.669, 0.3195], ["H", "2a", 0.4116, 0.9383, 0.0783], ["H", "2a", 0.4545, 0.1042, 0.3109], ["O", "2a", 0.1508, 0.4124, 0.846], ["O", "2a", 0.4446, 0.2248, 0.956], ["O", "2a", 0.4582, 0.7006, 0.8238], ["N", "2a", 0.0149, 0.558, 0.294], ["F", "2a", 0.5012, 0.3506, 0.5028]], "relaxed_in": "r²SCAN+rVV10", "starting_structure": "a measured one from the Crystallography Open Database"}, "ground_state": {"method": "r²SCAN+rVV10", "program": "dft", "energy_above_hull_meV_per_atom": 277, "magnetic_order": "none"}, "notes_on_the_results": {"notes": ["Electrons, whose edge lies at the zone-boundary point k = (0, 0, 0.5): 5.57 mₑ at 4° from a, 47.5 at 4° from the normal to the ab plane and 82 along b, with a harmonic mean of 14.1. Their density-of-states mass, with all bands and valleys, is 12.9 mₑ. At the edge's own wavevector, the next band lies 0.03 eV higher. Among the states within 0.1 eV of the edge, that vertical distance falls to zero.", "Holes, whose edge lies at Γ: 6.39 mₑ at 9° from [10−1], 13.2 along b and 68 at 22° from [101], with a harmonic mean of 12.1. Their density-of-states mass, with all bands and valleys, is 8.53 mₑ. At the edge's own wavevector, the next band lies 0.16 eV lower. Among the states within 0.1 eV of the edge, that vertical distance falls to zero.", "The remaining notes are on the crystal's structure and ground state.", "Its volume ends 8% smaller than in the measured structure from which it began. The calculation leaves out thermal and zero-point expansion."], "on_the_method": {"known_error": "We have no test on crystals of molecules or on bands as narrow as its electrons' and holes', whose masses depend strongly on the functional, and whose real carriers often hop as small polarons."}}, "run_times": {"this_property": ["r²SCAN+rVV10 single point with band energies, 6 runs (74 atoms, 16 k-points): from 14 s (bands at 1 k-point) to 8.5 min (bands at 320 k-points) on 16 vCPUs (Intel Xeon), summing to 17 min.", "BoltzTraP2, band interpolation and Boltzmann transport (74 atoms, 6 bands, 207 irreducible k-points): 3 s on 4 vCPUs (AMD EPYC).", "Together these used 4.6 vCPU-hours."]}}